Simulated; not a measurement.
{"formula": "CaGa2S4", "space_group": "Fddd", "property": "point defect", "of": {"defect": "Ca vacancy", "site": ["Ca", "8b", 0.125, 0.125, 0.625]}, "method": {"name": "HSE06 supercell at one k-point, with the atoms held where r²SCAN left them after a search in PBEsol, and corrected for its size", "program": "VASP 6.6.1, with our DFT code for the band gap and the permittivities, and pydefect 0.10.1 for the correction"}, "notes": ["Only the nearest neighbours are listed, so longer bonds may be left out.", "The remaining notes are on the crystal's structure and ground state.", "The gap in r²SCAN is typically 20 to 30% too narrow, by our tests."], "caution": "Some of these results are doubtful; see the notes after them.", "values": {"host_band_gap_eV": 3.95, "stable_charges": null, "transition_levels": [{"charges": "+3/+2", "above_valence_band_eV": null, "below_conduction_band_eV": null}, {"charges": "+2/0", "above_valence_band_eV": 0.68, "below_conduction_band_eV": 3.27}, {"charges": "0/-2", "above_valence_band_eV": 1.11, "below_conduction_band_eV": 2.84}]}, "structure": {"origin_choice": 2, "cell": {"a": 12.15, "b": 20.129, "c": 20.23}, "sites": [["Ca", "8a", 0.125, 0.125, 0.125], ["Ca", "8b", 0.125, 0.125, 0.625], ["Ca", "16g", 0.125, 0.125, 0.3728], ["Ga", "32h", 0.0861, 0.3043, 0.2498], ["Ga", "32h", 0.1243, 0.2617, 0.7507], ["S", "32h", 0.0008, 0.3439, 0.4986], ["S", "32h", 0.0015, 0.2502, 0.6653], ["S", "32h", 0.0014, 0.0002, 0.9147], ["S", "32h", 0.0158, 0.0814, 0.7512]], "relaxed_in": "r²SCAN", "starting_structure": "a calculated one from the Materials Project"}, "ground_state": {"method": "r²SCAN", "program": "our DFT code", "energy_above_hull_meV_per_atom": 0, "magnetic_order": "none"}, "notes_on_the_results": {"notes": ["Charges from +4 to −2 were calculated, in a supercell of 56 atoms whose images lie 11.8 Å apart. There, at one mean-value k-point, away from Γ, VASP relaxed 50 defect structures with PBEsol, and then, with r²SCAN, the best at each charge that the defect held. A relaxation stops, often at its first step in the second functional, once it is predicted to gain under 4 meV more in the first or 8 meV in the second, and that gain is counted. One that runs out of steps may have up to 50 meV left. The size correction (after Kumagai and Oba) uses a static permittivity of 8.9 to 11.3 by axis. Of three sites it is on the one that is lowest at a charge of −2, by 0.01 and 0.06 eV in PBEsol. Its other charges were started only there, and on another site its levels may differ.", "VASP then ran HSE06 on seven of the defect's structures and on the perfect cell, with the atoms held. Those are the states that were stable in r²SCAN or might become so, and the hybrid hasn't tested any other charge. The valence-band top is the perfect cell's highest level, moved by r²SCAN's step from its k-point to the true top, and the gap of 4.0 eV is HSE06's by our DFT code.", "A carrier is widely spread in the hybrid. In so small a cell its exchange with itself and the size correction then make its level too deep, so that isn't settled.", "As the Fermi level rises through the gap, the defect's charge seems to go from +3 to +2, then 0, then −2. (+3/+2) isn't settled, and came out 0.03 eV above the valence-band top and 3.92 eV below the conduction-band bottom. (+2/0) lies 0.68 eV above the valence-band top and 3.27 eV below the conduction-band bottom. It takes more than one electron at once (negative U), and there the charge +1 lies 0.54 eV higher. (0/−2) lies 1.11 eV above the valence-band top and 2.84 eV below the conduction-band bottom. It takes more than one electron at once (negative U), and there the charge −1 lies 0.49 eV higher.", "Counting from the valence-band top, the study from r²SCAN's energies, in the same gap, has (+2/0) at 0.65 eV; (0/−2) at 1.02 eV.", "At a charge of −2, its 8 nearest S (at first 3.01 to 3.04 Å away) move about 0.1 Å outwards. At a charge of 0, one S atom nearby moves 1.6 Å, and then has 1 S at 2.12 Å and 2 Ga at 2.42 to 2.53 Å. At a charge of +2, one S atom nearby moves 3.5 Å, into the empty site, and then has 2 S at 2.12 to 2.19 Å. At a charge of +3, with one unpaired electron and 51% of the atoms' spin on one S, one S atom nearby moves 4.0 Å, into the empty site, and then has 2 S at 2.11 Å.", "At a charge of +3 a carrier has a wide orbital, which in so small a cell gains up to 0.11 eV too much by exchange with itself, so it may be bound that much less.", "At a charge of +3, +2 and 0 at least one starting structure didn't settle, or rearranged the whole cell, and is left out. At a charge of 0 or above, the vacancy's holes can bond the anions around it in many ways. So further starting structures brought those anions together, or moved one towards the empty site. The most promising new structures, if any, were also relaxed in r²SCAN, and count where it finds them clearly lower. A still lower one isn't ruled out. That near the valence-band top, and at so high a charge, (+3/+2) may not lie in the gap at all, given the error of the correction for the cell's size.", "The study in r²SCAN has these doubts, which the hybrid hasn't tested. With the Fermi level at the valence-band top, Ga on Ca's site and a distant vacancy of Ga together cost 0.6 eV less, so there this vacancy may turn into such a pair.", "HSE06 often makes so wide a gap too narrow, by a few tenths of an eV or, in the widest, by over 2 eV, so levels may lie further from one edge or both than is given, and one just inside the true gap may be missed."], "on_the_method": {"known_error": "This sort of defect wasn't checked systematically, but donors' levels deeper than 0.1 eV were 0.3 eV from measured ones on average, and anion vacancies' 0.5 eV."}}, "run_times": {"this_property": ["Our DFT code, r²SCAN single point (56 atoms, 2×2×2 k-mesh): 32 s on 4 vCPUs (AMD EPYC).", "Our DFT code, HSE06 single point with band energies (56 atoms, 4 k-points, bands at 4 k-points): 9.2 min on 32 vCPUs (AMD EPYC).", "Our DFT code, r²SCAN single point with band energies (56 atoms, 3×3×3 k-mesh, bands at 4 k-points): 23 s on 16 vCPUs (AMD EPYC).", "Our DFT code, r²SCAN DFPT Γ-point phonons, permittivity and Born charges with their ground state (56 atoms, 2×2×2 k-mesh, further k-points of its own for the field's response): 4.0 min on 16 vCPUs (AMD EPYC).", "pydefect, finite-size charge corrections, 62 runs: 2 to 3 s each on 4 vCPUs, summing to 2.2 min.", "Its runs, timed or not, include those on the perfect crystal, and the semilocal search for the defect's structures."]}}